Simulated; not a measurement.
{"formula": "Sc5Mg2Ni2Rh", "space_group": "P4/mbm", "property": "relaxed structure and formation energy", "method": {"name": "r²SCAN", "program": "dft", "known_error": "On alloys and other crystals with few anions or none in our tests, it missed measured formation enthalpies by 0.05 eV per atom and volumes by 1.5% on average. Its competing phases and elements may have used any of our builds. Put on one zero, their energies agreed within 0.13 meV per atom in nine of ten, but about one magnetic run in fifty ended in another state."}, "notes": ["A learned potential took the relaxation's first steps, and DFT finished it. No distortion of lower symmetry was looked for, except any that an order of spins or orbitals brings, so the crystal may be unstable against one.", "The hull is built from a list of measured and predicted phases of these elements, in the same method. Most of those were relaxed by a learned potential and then loosely by DFT, which in a few left the potential's cell as it was.", "In our tests the cohesive energies of 22 transition metals missed by 0.4 eV per atom on average, and a compound carries its elements' errors in proportion.", "The states at the Fermi level are averaged over about 0.1 eV.", "A label such as Sc1 counts that element's sites, in the structure's order.", "Our list of phases has no other structure of this formula, so none was compared."], "values": {"formation_energy_eV_per_atom": -0.416, "energy_above_hull_meV_per_atom": 20, "cohesive_energy_eV_per_atom": 4.25, "band_gap_eV": 0.0, "states_at_fermi_level_per_eV_per_atom": 0.68, "unenhanced_sommerfeld_coefficient_mJ_per_K2_per_mol_of_atoms": 1.59, "density_g_per_cm3": 4.25, "volume_Å3_per_atom": 19.3, "magnetic_order": "none", "dimensions_of_bonding": 3, "is_polar": false, "nearest_neighbours_Å": {"Sc–Ni": 2.56, "Sc–Rh": 2.8, "Mg–Ni": 2.97}, "neighbours": {"Sc1": "4 Ni at 2.60 Å, 4 Mg at 3.17 Å and 6 Sc (2 at 3.22 and 4 at 3.38 Å)", "Sc2": "2 Ni at 2.56 Å, 2 Rh at 2.80 Å, 5 Sc (2 at 3.22, 2 at 3.24 and 1 at 3.38 Å) and 4 Mg (2 at 3.25 and 2 at 3.40 Å)", "Mg": "3 Ni (1 at 2.97 and 2 at 3.41 Å), 10 Sc (2 at 3.17, 4 at 3.25 and 4 at 3.40 Å) and 2 Mg at 3.22 Å", "Ni": "6 Sc (4 at 2.56 and 2 at 2.60 Å), 3 Mg (1 at 2.97 and 2 at 3.41 Å) and 2 Ni at 3.22 Å", "Rh": "8 Sc at 2.80 Å and 2 Rh at 3.22 Å"}, "lowest_mixture_of_other_formulas": [{"formula": "Sc9Mg5Ni4", "space_group": "P4/mmm", "share_of_atoms": 0.72, "formation_energy_eV_per_atom": -0.255, "structure_is_by_analogy": true}, {"formula": "ScRh", "space_group": "Pm-3m", "share_of_atoms": 0.2, "formation_energy_eV_per_atom": -1.075, "structure_is_from": "the Materials Project"}, {"formula": "ScNi", "space_group": "Pm-3m", "share_of_atoms": 0.08, "formation_energy_eV_per_atom": -0.466, "structure_is_from": "the Materials Project"}], "energy_above_that_mixture_meV_per_atom": 20}, "structure": {"cell": {"a": 10.95, "c": 3.22}, "sites": [["Sc", "2c", 0, 0.5, 0.5], ["Sc", "8j", 0.0664, 0.1984, 0.5], ["Mg", "4g", 0.1764, 0.6764, 0], ["Ni", "4g", 0.3679, 0.8679, 0], ["Rh", "2a", 0, 0, 0]], "relaxed_in": "r²SCAN", "before_relaxation": {"source": "a calculated one from the Alexandria database", "space_group": "P4/mbm", "cell": {"a": 10.925, "c": 3.284}, "sites": [["Sc", "2c", 0, 0.5, 0.5], ["Sc", "8j", 0.067, 0.1975, 0.5], ["Mg", "4g", 0.1762, 0.6762, 0], ["Ni", "4g", 0.3676, 0.8676, 0], ["Rh", "2a", 0, 0, 0]]}}, "notes_on_the_results": {"notes": ["The formation energy is relative to hcp Sc (ferromagnetic in r²SCAN, unlike the real metal; the moments lower that metal by about 40 meV per Sc atom), hcp Mg, ferromagnetic fcc Ni and fcc Rh.", "No lower state came from starting with parallel or opposed spins. The first, coarse run had moments, which died in the relaxation."]}, "run_times": {"relaxation_and_ground_state": ["The learned potential PET-OMat, first guess at the structure, which DFT may not use (20 atoms): 12 s on 4 vCPUs (AMD EPYC).", "r²SCAN single point, 2 runs (20 atoms): 25 s (108 k-points, light settings) and 28 s (32 k-points, spin-polarised) on 4 vCPUs (Intel Xeon).", "r²SCAN single point, 10 runs: from 12 s (20 atoms, 108 k-points, spin-polarised, light settings) to 70 s (40 atoms, 54 k-points, spin-polarised, light settings) on 16 vCPUs (Intel Xeon), summing to 5.0 min.", "r²SCAN relaxation, 2 runs (20 atoms, 108 k-points, spin-polarised, 5 steps): 31 to 49 s each on 16 vCPUs (Intel Xeon).", "r²SCAN single point with band energies (20 atoms, 108 k-points, bands at 90 k-points): 24 s on 16 vCPUs (Intel Xeon).", "Together these used 1.9 vCPU-hours."]}}